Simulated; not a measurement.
{"formula": "Ca3Pd5Zn2", "space_group": "P4/mbm", "property": "orbital make-up of the electronic states", "method": {"name": "r²SCAN, with Löwdin's projections of the states", "program": "our DFT code", "known_error": "In our tests on 61 crystals, our DFT code and VASP agreed within 0.05 eV on a centre and 1 point on a share nine times in ten, but another choice of orbitals often changes a share by 10 to 60% of itself, and typically moves a centre by 0.1 eV, or by 0.3 for an early metal's d and 0.7 for a metal's p."}, "notes": ["Our DFT code projects the states on free atoms' orbitals, made orthogonal by Löwdin's method, and our own script averages over energy, so counts and shares are approximate.", "A shell's centre is the mean energy of the middle 80% of its filled states, over all its element's atoms, and its marks are the means around their 10% and 90% points. Its count includes its share of the bonds, so a formally empty shell has one too.", "In our tests against measurement (in arXiv:1505.05245 and arXiv:2007.11150), r²SCAN put the d states of Zn and Cd 1.6 to 3.2 eV too high.", "Energies are from the Fermi level, and states are counted down to −12 eV, or −17 for Zn 3d. A shell may have gaps between its marks, so its centre is a mean and needn't be a level. Weight in a distant band can pull a mark far out, and the centre too.", "Densities of states are of both spins, and are converged to about 5%, except beside narrow peaks and in dips. Those at the Fermi level are averaged over about 0.1 eV, so beside a steep edge they take in its tail.", "The empty d shell of Ca is projected on for the shares, and not for the counts.", "The d shell of Ca is wide enough to take in part of the neighbours' states, so its weight at the Fermi level can be too high."], "caution": "Some of these results are doubtful; see the notes after them.", "values": {"filled_shells": {"Pd 4d": {"electrons_per_atom": 9.6, "centre_eV": -2.89, "lower_mark_eV": -4.2, "upper_mark_eV": -1.9}, "Zn 3d": {"electrons_per_atom": 10.0, "centre_eV": -7.49, "lower_mark_eV": -7.6, "upper_mark_eV": -7.1}}, "states_at_the_fermi_level_per_eV_per_atom": 0.4, "mean_states_per_eV_per_atom_in_ranges_from_the_fermi_level": {"−1.5 to 0 eV": 0.33, "−0.3 to 0 eV": 0.34, "0 to 0.3 eV": 0.42, "0 to 1.5 eV": 0.45}, "shares_at_the_fermi_level_percent": {"Ca 3d": 29, "Pd 4d": 19, "the rest": 52}, "states_at_the_fermi_level_per_eV_per_atom_of_its_element": {"Ca 3d": 0.38, "Pd 4d": 0.15, "Zn 3d": 0.008}}, "structure": {"cell": {"a": 9.986, "c": 3.796}, "sites": [["Ca", "2a", 0, 0, 0], ["Ca", "4g", 0.176, 0.676, 0], ["Pd", "2c", 0, 0.5, 0.5], ["Pd", "8j", 0.0712, 0.2176, 0.5], ["Zn", "4g", 0.3811, 0.8811, 0]], "relaxed_in": "r²SCAN", "starting_structure": "a calculated one from the Alexandria database"}, "ground_state": {"method": "r²SCAN", "program": "our DFT code", "energy_above_hull_meV_per_atom": 81, "magnetic_order": "none"}, "notes_on_the_results": {"notes": ["Within 1.5 eV of the Fermi level the density of states, per eV and atom and averaged over about 0.1 eV, is highest (0.55) at +1.05 eV. Within 1.5 eV of the Fermi level it is lowest (0.28) at −0.80 eV.", "The rest of the states lies in shells that aren't named, such as most elements' outer s, or in no orbital, as between the atoms. At the Fermi level it is so large that the named shells are a poor description. Most metals' empty p shells aren't projected on, so their neighbours' counts and shares take in part of that weight."]}, "run_times": {"this_property": ["Our DFT code, r²SCAN single point with density of states, 2 runs (20 atoms, 144 k-points, 833-point k-mesh for the density of states): 1.7 to 2.3 min each on 16 vCPUs (Intel Xeon).", "Of these, the runs added for the analysis of the shells (methods run: r²SCAN) used 37 vCPU-minutes.", "Of these, the runs added for the analysis of the Fermi level (methods run: r²SCAN) used 27 vCPU-minutes.", "A calculation may also rest on runs that weren't added for it."]}}